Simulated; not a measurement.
{"film": "hydrogenated amorphous carbon (a-C:H) with 36% H", "gas": "CO", "method": "Plane-wave PAW DFT in VASP 6.6.1, at Γ, in fixed periodic cells with one neutral molecule or atom of the gas. The learned potential PET-MAD-S 1.6, with D3, proposed the sites and paths, and chose the optimiser's steps. Any structure here was then relaxed on r²SCAN+rVV10's own forces, with a cutoff of 400 eV and VASP's standard PAW datasets for most non-metals. Those settings also gave the vibrations, and leave multiple bonds such as N₂'s about 1% too long. Energies are single points at those structures, with more accurate datasets and a cutoff of 600 eV, in r²SCAN+rVV10, rev-vdW-DF2, PBE0-D3(BJ) and r²SCAN. The last lacks long-range dispersion, and any of them may prefer another site or path than the first's. Spin is assumed to be absent. Energies have no zero-point or thermal term, unless they say so.", "cells": "The film is modelled by 5 periodic cells, with no surface, which were chosen from 12 for a low energy and a wide gap. Each was built from chosen groups, with no dangling bond, by Wooten, Winer and Weaire's bond switching on our own rough springs, at a chosen 1.75 g/cm³, so its chemistry is assumed, and a deposited film has more defects. The learned potential PET-MAD-S 1.6 then relaxed each, with or without a brief anneal, and kept whichever of 20 or more local disturbances lowered it, and r²SCAN+rVV10 relaxed it to zero stress. This case tried 5 of them, with their atoms relaxed again in VASP.", "check_against_measurements": "This case has no verdict of its own. r²SCAN+rVV10's medians, with zero-point energy, were compared with measurements by marks that were set beforehand. Plain, melt-quenched amorphous SiO₂ passes, against silica glass. For He, Ne, H₂, O₂, Ar and N₂ the barriers to diffusion are off by 0.11 eV (14%) on average, and the permeabilities, at 200 to 1,000 °C, by a factor of 5. With Kr too, the permeabilities' activation energies are off by 0.16 eV (19%). Ar's barriers are too high, and O₂'s and N₂'s too low. SiO₂ of ordinary density that was built by bond switching is too open: its permeabilities are about 30 times too high, and their activation energies just miss their mark of 25%. A looser set of four barriers to diffusion, whose real films may differ from these cells, is off by 44%, and misses its mark of 35%. He's in amorphous ZrSiO₄ is within 1%, and water's is too low by under 10% in SiO₂ and by about a quarter in porous SiCOH, but H₂'s in hydrogenated carbon is six times too high. Against membranes that probably have pores or defects, with no mark, the activation energies of He and H₂ in SiC:H are six to eight times too high, and in the most methylated SiCOH, He's is about 20% too high and CO₂'s a third of the measured one. So a deposited film may pass a gas far more easily than these cells do.", "known_errors": "These are of the barrier to permeation in r²SCAN+rVV10, with percentages of the values' mean size. A case's cells scatter by 0.42 eV (37%) on average, as a standard deviation, so a median of five is itself rough. In cells of 22 films, nearly all of light elements, eight k-points or single points in a second code (our DFT code) each moved it by under 0.01 eV (under 1%) on average. Relaxing at the final settings moved it by 0.02 eV (1%), mostly through one cell that fell by a fifth. In the learned potential, eight copies of the cell with one molecule lowered it by 0.04 eV (3%) on average, and by up to 0.12 eV, in the 20 that converged. A harder search from another seed gave the same value, to 0.03 eV, in 24 of 28 cells, a lower one in two, a higher one in one, and no path in one. ", "film_alone": {"atoms_in_a_cell": {"C": 96, "H": 54}, "density_g_per_cm3": 1.79, "median_gap_at_Γ_eV": {"r²SCAN+rVV10": 2.04, "rev-vdW-DF2": 1.89, "PBE0-D3(BJ)": 3.52, "r²SCAN": 2.05}}, "definitions": "A cell's path is the lowest that was found on which the gas can go on without end, in any one direction, through the periodic film. A window is a narrow place between two voids, and a top is a maximum of the energy along a path. The barrier to permeation is the highest top's energy minus the free gas's, and is negative where the whole path lies below that. The barrier to diffusion is that top's energy minus the cell's lowest site's, for a gas that has come to equilibrium among the sites. The gas has to stay whole, with no new covalent bond, though it may bind to a metal's ion, and H₂O, NH₃, HF and H₂ to any cation. Nothing here includes pinholes, cracks, grain boundaries, pores wider than a cell or transport after a reaction, any of which can carry far more in a real film. The potential searched the windows, dropping any hop in which the gas reacts, and it alone shows that a path joins up. DFT converged those of its tops that could be the highest, and their rivals, and then relaxed to both sides of the highest. A ring is a loop of the film's bonds at that top. The gas is followed in straight lines from the top to the minima on both sides, and may cross the smallest ring well before or after the top, which counts only if that ring is still whole. A larger ring is also named if one was found around the gas at the top. A top's lowest vibration is taken for the one along the path, and is left out. The gas's vibrations are harmonic, with the film held. One whose force constant is negative or under 0.05 eV/Å² is listed as soft, and is raised to that wherever it's used. The film's strain energy is that of its atoms as they stand, with the gas taken away, minus the relaxed film's. Two of the film's atoms count as bonded up to 0.33 Å beyond their covalent radii's sum, but not a metal to a metal, Si or Ge, nor two cations that only share an edge. A bond is listed as broken or made only if their distance also changes by more than 0.5 Å.", "cells_with_a_value": 5, "doubts": ["Some of these results are doubtful; see the notes after them."], "median_barrier_to_permeation_eV": {"r²SCAN+rVV10": 1.65, "rev-vdW-DF2": 1.71, "PBE0-D3(BJ)": 1.64, "r²SCAN": 1.94}, "methods_with_dispersion_agree_on_that": {"on_the_sign": true, "spread_eV": 0.07, "as_a_percent_of_r²SCAN+rVV10's": 4}, "median_barrier_to_diffusion_eV": {"r²SCAN+rVV10": 1.57, "rev-vdW-DF2": 1.65, "PBE0-D3(BJ)": 1.52, "r²SCAN": 1.58}, "r²SCAN+rVV10's_medians_with_the_gas's_zero-point_energy_eV": {"permeation": 1.71, "diffusion": 1.6}, "rough_permeability": {"about": "By transition-state theory at each cell's highest top alone: (kT/h) × (q_top/q_gas) × exp(−E/kT) × L²/(3V) ÷ RT. E is the barrier to permeation with no zero-point energy, L the path's repeat and V the cell's volume. q_top is the partition function of the gas's vibrations there, less the lowest, and q_gas the free ideal gas's in a unit volume, both from the bottoms of their wells. Every method takes r²SCAN+rVV10's vibrations. For a dilute gas, the flux through a film is this times the difference in pressure, divided by the thickness. It leaves out other paths and tops, tunnelling, the film's own motion and any change in the film on heating. It's therefore uncertain by a power of ten at best, and by many where the barrier is high, the film is cold or the cells differ.", "median_log10_of_mol_per_m_s_Pa": {"25 °C": {"r²SCAN+rVV10": -44.3, "rev-vdW-DF2": -45.4, "PBE0-D3(BJ)": -44.1, "r²SCAN": -49.3}, "200 °C": {"r²SCAN+rVV10": -33.7, "rev-vdW-DF2": -34.4, "PBE0-D3(BJ)": -33.6, "r²SCAN": -36.8}, "400 °C": {"r²SCAN+rVV10": -28.2, "rev-vdW-DF2": -28.7, "PBE0-D3(BJ)": -28.1, "r²SCAN": -30.4}}, "r²SCAN+rVV10's_in_each_cell": {"25 °C": [-45.4, -33.9, -49.2, -44.3, -36.1], "200 °C": [-34.5, -27.0, -37.0, -33.7, -28.5], "400 °C": [-28.9, -23.5, -30.7, -28.2, -24.6]}}, "by_cell": {"cell 1": {"search": "The potential tried 72 windows and relaxed 34 hops among 21 sites, in 25,391 force calls. The path repeats after 10.3 Å. DFT was run at 1 of its 6 tops, and at 4 of rival paths.", "highest_top": {"energy_above_the_free_gas_eV": {"r²SCAN+rVV10": 1.69, "rev-vdW-DF2": 1.73, "PBE0-D3(BJ)": 1.72, "r²SCAN": 2.01}, "r²SCAN+rVV10": {"it_is": "a converged saddle", "zero-point_energy_above_the_free_gas's_eV": 0.06, "gas's_wavenumbers_per_cm": [240, 250, 270, 350, 2050], "gas's_bonds_Å": [1.148], "nearest_contacts_Å": "O···H 2.03, O···H 2.08, O···H 2.19, O···H 2.25, O···H 2.29, C···H 2.37", "gas's_Bader_charge": -0.13, "from_its_centre_to_the_untouched_film's_nearest_atom_Å": 1.63, "film's_largest_move_Å": "H 0.59", "film's_strain_energy_eV": 0.69, "film's_bonds_changed": "none", "gas's_atoms_from_its_centre_Å": "O -0.35 -0.27 0.23; C 0.46 0.35 -0.30", "film's_atoms_within_4_Å_of_that_centre": "H 0.07 1.04 1.80; H 0.85 -1.56 1.23; H -1.00 1.84 0.65; H -2.22 -0.23 -1.09; C 1.85 -1.19 1.17; C -1.74 0.46 -1.77; C -0.58 0.00 -2.51; H -1.90 -0.32 1.77; H 0.62 2.72 -0.43; C 0.05 -1.21 -2.65; C 2.58 -1.49 0.10; C 0.24 1.14 2.86; C -0.22 -2.45 -1.93; C 0.73 -2.86 -1.07; C -1.98 1.78 -1.68; C -1.93 2.37 0.85; C 0.20 0.99 -3.20; C 2.16 -2.38 -1.08; C -2.18 0.37 2.57; C 2.34 -0.52 2.42; H -0.72 -1.92 2.73; C 1.72 0.77 3.09; C -2.74 2.41 -0.49; H -3.05 -2.12 -0.26; C -2.62 1.72 2.02; H 0.20 2.22 3.03; H 3.60 -1.13 0.08; C -0.99 0.56 3.61; H 0.55 -3.73 -0.46; C 1.36 -1.11 -3.40; H 0.81 -3.35 1.75; C 2.77 0.66 -2.63; C 0.59 3.82 -0.47; C 1.57 0.45 -3.54; H 2.29 1.63 2.71; C 2.54 -1.70 -2.50"}}, "barrier_to_diffusion_eV": {"r²SCAN+rVV10": 1.91, "rev-vdW-DF2": 1.86, "PBE0-D3(BJ)": 1.88, "r²SCAN": 1.93}, "the_step_across_that_top_in_r²SCAN+rVV10": {"gas's_move_Å": 5.1, "film's_largest_move_Å": 0.3, "smallest_ring_found_that_the_gas_passes_through": "C₁₇", "top_above_the_minima_on_its_two_sides,_at_the_relaxations'_settings_eV": [1.23, 0.91]}}, "cell 2": {"search": "The potential tried 72 windows and relaxed 38 hops among 26 sites, in 31,392 force calls. The path repeats after 18.3 Å. DFT was run at 2 of its 10 tops, and at 3 of rival paths.", "highest_top": {"energy_above_the_free_gas_eV": {"r²SCAN+rVV10": 1.04, "rev-vdW-DF2": 1.17, "PBE0-D3(BJ)": 1.02, "r²SCAN": 1.31}, "r²SCAN+rVV10": {"it_is": "a converged saddle", "zero-point_energy_above_the_free_gas's_eV": 0.06, "gas's_wavenumbers_per_cm": [210, 260, 300, 380, 2080], "gas's_bonds_Å": [1.146], "nearest_contacts_Å": "C···H 1.85, C···H 1.99, O···H 1.99, O···H 2.13, O···H 2.20, O···H 2.27", "gas's_Bader_charge": -0.09, "from_its_centre_to_the_untouched_film's_nearest_atom_Å": 1.78, "film's_largest_move_Å": "H 0.38", "film's_strain_energy_eV": 0.29, "film's_bonds_changed": "none", "gas's_atoms_from_its_centre_Å": "O -0.44 -0.13 -0.18; C 0.58 0.17 0.24", "film's_atoms_within_4_Å_of_that_centre": "H -0.93 1.00 1.56; H 1.51 -1.43 0.41; H 0.00 -1.57 -1.49; H 0.94 2.00 -0.44; H 0.22 0.55 -2.24; H -1.38 1.85 -0.36; H 0.10 -0.08 2.52; C -0.61 0.75 2.57; H -0.34 -2.00 1.94; C 1.47 -2.41 -0.07; C 0.56 -2.47 -1.27; C 0.47 2.49 -1.30; C -1.00 2.72 -0.91; C 0.67 1.49 -2.57; H -1.69 0.91 -2.70; H 1.59 -1.01 -2.77; H 0.91 2.25 2.39; H -1.93 -2.79 0.38; H -2.11 -2.34 -1.34; C 0.30 -2.85 2.20; H 1.15 -2.67 -2.16; C 0.08 2.01 3.07; C -1.81 -3.15 -0.65; H -1.02 3.57 -0.21; C 0.98 -3.49 0.97; C -0.40 -3.60 -1.02; C -1.88 0.36 3.34; C 2.00 1.00 -3.21; H 3.73 -0.47 -1.28; H -1.36 3.17 1.99"}}, "barrier_to_diffusion_eV": {"r²SCAN+rVV10": 1.42, "rev-vdW-DF2": 1.52, "PBE0-D3(BJ)": 1.35, "r²SCAN": 1.42}, "the_step_across_that_top_in_r²SCAN+rVV10": {"gas's_move_Å": 4.8, "film's_largest_move_Å": 0.7, "smallest_ring_found_that_the_gas_passes_through": "our search found none, but can miss a large one", "top_above_the_minima_on_its_two_sides,_at_the_relaxations'_settings_eV": [0.7, 0.72]}}, "cell 3": {"search": "The potential tried 71 windows and relaxed 21 hops among 24 sites, in 18,604 force calls. The path repeats after 10.3 Å. DFT was run at 1 of its 1 tops, and at 3 of rival paths. It found a dip beside the highest, and so searched on beyond that.", "highest_top": {"energy_above_the_free_gas_eV": {"r²SCAN+rVV10": 1.89, "rev-vdW-DF2": 1.98, "PBE0-D3(BJ)": 1.91, "r²SCAN": 2.18}, "r²SCAN+rVV10": {"it_is": "a converged saddle", "zero-point_energy_above_the_free_gas's_eV": 0.07, "gas's_wavenumbers_per_cm": [220, 330, 390, 480, 1980], "gas's_bonds_Å": [1.157], "nearest_contacts_Å": "O···H 1.78, C···H 1.94, C···H 2.04, O···H 2.15, C···C 2.24, C···H 2.29", "gas's_Bader_charge": -0.16, "from_its_centre_to_the_untouched_film's_nearest_atom_Å": 1.75, "film's_largest_move_Å": "H 0.54", "film's_strain_energy_eV": 0.48, "film's_bonds_changed": "none", "gas's_atoms_from_its_centre_Å": "O -0.47 -0.16 -0.06; C 0.62 0.21 0.07", "film's_atoms_within_4_Å_of_that_centre": "H -0.06 -1.71 0.71; H -0.14 1.38 1.57; H 2.01 -1.11 -0.22; H -1.44 0.57 -1.83; H 0.75 -0.64 2.20; C 0.65 1.96 -1.32; C -0.19 2.51 -0.26; C -0.36 2.29 1.05; H 0.25 -1.84 -1.86; C 0.61 -2.54 0.69; C 0.50 1.16 -2.40; C -0.74 0.37 -2.64; C 1.72 -2.17 -0.30; H -0.58 -0.71 -2.67; C 1.05 -2.54 -1.62; H -0.46 0.74 3.08; H -1.20 -2.20 2.14; C 1.29 -1.40 2.78; H -1.27 -3.25 -0.16; C 0.87 -2.77 2.15; C -0.28 -3.66 0.09; H -3.21 0.27 1.96; C 1.74 2.99 -1.51; H 2.63 -2.75 -0.20; H 2.64 2.66 -0.96; H 2.52 0.82 -2.86; H 1.74 -2.62 -2.47"}}, "barrier_to_diffusion_eV": {"r²SCAN+rVV10": 2.22, "rev-vdW-DF2": 2.29, "PBE0-D3(BJ)": 2.21, "r²SCAN": 2.25}, "the_step_across_that_top_in_r²SCAN+rVV10": {"gas's_move_Å": 3.3, "film's_largest_move_Å": 0.7, "smallest_ring_found_that_the_gas_passes_through": "C₂₇", "top_above_the_minima_on_its_two_sides,_at_the_relaxations'_settings_eV": [0.02, 1.8]}}, "cell 4": {"search": "The potential tried 71 windows and relaxed 29 hops among 22 sites, in 25,013 force calls. The path repeats after 14.4 Å. DFT was run at 2 of its 8 tops, and at 1 of rival paths.", "highest_top": {"energy_above_the_free_gas_eV": {"r²SCAN+rVV10": 1.65, "rev-vdW-DF2": 1.71, "PBE0-D3(BJ)": 1.64, "r²SCAN": 1.94}, "r²SCAN+rVV10": {"it_is": "a converged saddle", "zero-point_energy_above_the_free_gas's_eV": 0.06, "gas's_wavenumbers_per_cm": [210, 230, 290, 370, 2040], "gas's_bonds_Å": [1.15], "nearest_contacts_Å": "O···H 2.06, C···H 2.11, C···H 2.12, O···H 2.23, O···H 2.27, C···C 2.47", "gas's_Bader_charge": -0.11, "from_its_centre_to_the_untouched_film's_nearest_atom_Å": 1.57, "film's_largest_move_Å": "H 0.79", "film's_strain_energy_eV": 0.78, "film's_bonds_changed": "none", "gas's_atoms_from_its_centre_Å": "O -0.34 0.29 -0.20; C 0.45 -0.39 0.27", "film's_atoms_within_4_Å_of_that_centre": "H 1.09 1.38 1.26; H -0.89 -2.02 0.23; H -1.63 0.83 1.31; H 1.22 1.70 -0.95; H -1.84 -0.44 -1.73; C 0.74 -1.05 -2.37; C -0.86 -2.23 1.28; C 2.03 1.20 -1.48; C 1.29 -2.04 -1.66; C -1.80 1.88 1.44; C 2.10 1.34 1.65; C 1.56 0.24 -2.59; H 2.23 -1.84 -1.15; C 3.04 0.59 -0.55; H 0.04 2.88 1.39; C -1.64 -1.65 2.22; H -2.34 -0.84 2.08; C 3.12 0.97 0.85; C -1.86 -0.67 -2.80; H -0.11 1.14 3.26; C -0.48 -1.21 -3.21; H -0.14 -3.42 -0.91; H -3.32 -1.17 -0.46; C -0.80 2.78 2.10; H 1.01 0.84 -3.33; H -1.51 1.42 -3.06; C -0.07 -3.29 1.89; C 0.76 -3.41 -1.51; H 2.56 2.01 -2.03; C -2.85 2.53 0.94; H -2.63 2.44 -1.75"}}, "barrier_to_diffusion_eV": {"r²SCAN+rVV10": 1.52, "rev-vdW-DF2": 1.54, "PBE0-D3(BJ)": 1.43, "r²SCAN": 1.47}, "the_step_across_that_top_in_r²SCAN+rVV10": {"gas's_move_Å": 7.9, "film's_largest_move_Å": 0.2, "smallest_ring_found_that_the_gas_passes_through": "C₂₁", "larger_ring_found_around_the_gas_at_the_top": "C₂₃", "top_above_the_minima_on_its_two_sides,_at_the_relaxations'_settings_eV": [1.51, 1.45]}}, "cell 5": {"search": "The potential tried 71 windows and relaxed 14 hops among 31 sites, in 16,508 force calls. The path repeats after 10.6 Å. DFT was run at 2 of its 3 tops, and at 1 of rival paths.", "highest_top": {"energy_above_the_free_gas_eV": {"r²SCAN+rVV10": 1.17, "rev-vdW-DF2": 1.27, "PBE0-D3(BJ)": 1.16, "r²SCAN": 1.46}, "r²SCAN+rVV10": {"it_is": "a converged saddle", "zero-point_energy_above_the_free_gas's_eV": 0.05, "gas's_wavenumbers_per_cm": [160, 170, 260, 320, 2090], "gas's_bonds_Å": [1.144], "nearest_contacts_Å": "O···H 2.03, O···H 2.11, O···H 2.48, O···H 2.50, C···H 2.58, C···C 2.61", "gas's_Bader_charge": -0.09, "from_its_centre_to_the_untouched_film's_nearest_atom_Å": 1.32, "film's_largest_move_Å": "H 0.87", "film's_strain_energy_eV": 0.62, "film's_bonds_changed": "none", "gas's_atoms_from_its_centre_Å": "O 0.41 -0.26 0.06; C -0.55 0.34 -0.08", "film's_atoms_within_4_Å_of_that_centre": "H -0.78 -1.65 -0.98; H 1.60 1.15 -0.78; H -0.29 -0.72 2.41; C 1.10 1.95 -1.31; C -1.00 -1.40 1.94; H 1.95 1.05 1.52; C 1.33 1.85 1.90; H -1.93 1.15 1.95; C -0.45 -2.53 -1.50; C -2.26 -0.95 1.74; C 0.77 2.96 -0.50; C -0.54 -2.66 1.49; C 0.95 2.97 1.01; H 1.82 0.76 -2.81; C 1.23 1.68 -2.80; C -2.64 0.40 2.32; H -3.44 0.92 -0.10; H -1.13 3.32 0.73; H -0.79 2.79 2.31; C -0.19 -2.41 -2.83; C 0.64 -3.23 1.85; C -0.41 3.45 1.53; C -0.24 -1.19 -3.62; H 2.88 -1.56 1.97; H 0.90 -1.75 3.28; C -1.41 -3.54 0.64; C -3.22 -1.90 1.22; C 1.10 1.95 3.24; C -0.61 -3.84 -0.72"}}, "barrier_to_diffusion_eV": {"r²SCAN+rVV10": 1.57, "rev-vdW-DF2": 1.65, "PBE0-D3(BJ)": 1.52, "r²SCAN": 1.58}, "the_step_across_that_top_in_r²SCAN+rVV10": {"gas's_move_Å": 5.5, "film's_largest_move_Å": 0.4, "smallest_ring_found_that_the_gas_passes_through": "C₂₁", "top_above_the_minima_on_its_two_sides,_at_the_relaxations'_settings_eV": [0.97, 1.57]}}}, "notes_on_the_results": {"doubts": ["The gas broke up or bonded to the film in 39 of the learned potential's 940 relaxations to a site. Those runs are left out. Many starts force it into tight places, so that share isn't a likelihood. Such a reaction could hold it more tightly, or carry it through in another form. A path also has to go round any hop in which it reacts, which can make the barrier far higher.", "The search in cell 2 stopped at its limit, so a lower path is more likely to have been missed there."]}, "run_times": ["r²SCAN+rVV10 relaxation and vibrations of the free gas, in VASP (2 atoms): 667 s on 16 vCPUs (AMD EPYC).", "single points in r²SCAN+rVV10, then rev-vdW-DF2, then r²SCAN, then PBE0-D3(BJ), in VASP, 16 runs (2 to 152 atoms): 187 to 1,296 s each on 16 vCPUs (AMD EPYC, Intel Xeon).", "r²SCAN+rVV10 relaxation of the film alone, in VASP, 8 runs (150 atoms): 154 to 320 s each on 16 vCPUs (AMD EPYC, Intel Xeon).", "the search for sites and paths with the learned potential PET-MAD-S 1.6, 4 runs (152 atoms): 4,082 to 7,361 s each on 16 vCPUs (AMD EPYC, Intel Xeon).", "r²SCAN+rVV10 relaxation of the gas at a site, in VASP, 12 runs (152 atoms): 157 to 357 s each on 16 vCPUs (AMD EPYC).", "r²SCAN+rVV10 search for the saddle at a top, in VASP, 21 runs (152 atoms): 301 to 997 s each on 16 vCPUs (AMD EPYC, Intel Xeon).", "r²SCAN+rVV10 relaxations from both sides of the highest top, in VASP, 6 runs (152 atoms): 645 to 1,637 s each on 16 vCPUs (AMD EPYC, Intel Xeon).", "single points in r²SCAN+rVV10, in VASP, 10 runs (150 atoms): 134 to 377 s each on 16 vCPUs (AMD EPYC, Intel Xeon).", "r²SCAN+rVV10 vibrations of the gas in the held film, in VASP, 10 runs (152 atoms): 452 to 922 s each on 16 vCPUs (AMD EPYC, Intel Xeon).", "the search for sites and paths with a learned potential, with no result as it ran out of memory: 6,398 s on 16 vCPUs (Intel Xeon).", "the search for sites and paths with the learned potential PET-MAD-S 1.6 (152 atoms): 10,675 s on 32 vCPUs (AMD EPYC)."]}